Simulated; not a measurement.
{"formula": "Ti2NbCo9", "space_group": "R-3m", "property": "relaxed structure and formation energy", "method": {"name": "r²SCAN", "program": "dft", "known_error": "On magnetic metals in our tests, it missed measured formation enthalpies by 0.08 eV per atom and volumes by 2% on average. Its competing phases and elements may have used any of our builds. Put on one zero, their energies agreed within 0.13 meV per atom in nine of ten, but about one magnetic run in fifty ended in another state."}, "notes": ["A learned potential took the relaxation's first steps, and DFT finished it. No distortion of lower symmetry was looked for, except any that an order of spins or orbitals brings, so the crystal may be unstable against one.", "The hull is built from a list of measured and predicted phases of these elements, in the same method. Most of those were relaxed by a learned potential and then loosely by DFT, which in a few left the potential's cell as it was.", "In our tests the cohesive energies of 22 transition metals missed by 0.4 eV per atom on average, and a compound carries its elements' errors in proportion.", "The states at the Fermi level are averaged over about 0.1 eV.", "A label such as Co1 counts that element's sites, in the structure's order.", "The formation energy is relative to ω-Ti (lower in r²SCAN than its usual form), bcc Nb and ferromagnetic fcc Co (lower in r²SCAN than its usual form).", "Our list of phases has no other structure of this formula, so none was compared.", "r²SCAN puts the magnetic metals Cr, Fe and Co too low in energy beside many of their compounds, so one that has been made can seem unstable, most of all where that element is among its competing phases. In our tests, the formation energies of CoSb, Co₂P, Zr₂Co, HfCo₂, FeGe, FeSi and Cr₃Si lay about 0.1 to 0.2 eV per atom above measured ones, but those of Pt's alloys with Cr or Fe (CrPt₃, FePt, FePt₃ and Fe₃Pt) lay about as far below.", "r²SCAN can give a metal moments that are too large, or that the real one lacks, and can choose the wrong order."], "values": {"formation_energy_eV_per_atom": -0.075, "energy_above_hull_meV_per_atom": 83, "cohesive_energy_eV_per_atom": 4.94, "band_gap_eV": 0.0, "states_at_fermi_level_per_eV_per_atom": 1.09, "unenhanced_sommerfeld_coefficient_mJ_per_K2_per_mol_of_atoms": 2.56, "density_g_per_cm3": 8.09, "volume_Å3_per_atom": 12.3, "magnetic_order": "ferrimagnetic", "kind_of_order_is_decided_in_this_method": true, "net_moment_μB_per_formula_unit": 11.01, "dimensions_of_bonding": 3, "is_polar": false, "nearest_neighbours_Å": {"Co–Co": 2.31, "Ti–Co": 2.67, "Nb–Co": 2.72}, "neighbours": {"Ti": "12 Co (6 at 2.67, 3 at 2.79 and 3 at 2.84 Å), 3 Ti at 2.98 Å and 1 Nb at 3.23 Å", "Nb": "18 Co (6 at 2.72 and 12 at 3.06 Å) and 2 Ti at 3.23 Å", "Co1": "6 Co at 2.34 Å and 6 Ti at 2.79 Å [icosahedron]", "Co2": "9 Co (3 at 2.37, 3 at 2.40 and 3 at 2.72 Å) and 3 Nb at 2.72 Å", "Co3": "7 Co at 2.31 to 2.40 Å, 3 Ti (2 at 2.67 and 1 at 2.84 Å) and 2 Nb at 3.06 Å [icosahedron]"}, "lowest_mixture_of_other_formulas": [{"formula": "Co", "share_of_atoms": 0.5}, {"formula": "TiCo", "space_group": "Pm-3m", "share_of_atoms": 0.333, "formation_energy_eV_per_atom": -0.408, "structure_is_from": "the Materials Project"}, {"formula": "NbCo", "space_group": "Pm-3m", "share_of_atoms": 0.167, "formation_energy_eV_per_atom": -0.127, "structure_is_from": "the Materials Project"}], "energy_above_that_mixture_meV_per_atom": 83}, "structure": {"cell": {"a": 4.706, "c": 23.082}, "sites": [["Ti", "6c", 0, 0, 0.1399], ["Nb", "3a", 0, 0, 0], ["Co", "3b", 0, 0, 0.5], ["Co", "6c", 0, 0, 0.335], ["Co", "18h", 0.1637, 0.8363, 0.2485]], "relaxed_in": "r²SCAN", "before_relaxation": {"source": "a calculated one from the Alexandria database", "space_group": "R-3m", "cell": {"a": 4.682, "c": 23.251}, "sites": [["Ti", "6c", 0, 0, 0.1385], ["Nb", "3a", 0, 0, 0], ["Co", "3b", 0, 0, 0.5], ["Co", "6c", 0, 0, 0.335], ["Co", "18h", 0.1642, 0.8358, 0.2485]]}}, "run_times": {"relaxation_and_ground_state": ["The learned potential PET-OMat, first guess at the structure, which DFT may not use (12 atoms): 8 s on 4 vCPUs (AMD EPYC).", "r²SCAN single point, 2 runs (12 atoms, spin-polarised): 19 s (64 k-points) and 45 s (338 k-points, light settings) on 4 vCPUs (AMD EPYC).", "r²SCAN single point, 3 runs (12 atoms, 338 k-points, spin-polarised, light settings): 5.1 to 15 min each on 16 vCPUs, summing to 28 min.", "r²SCAN relaxation, 3 runs (spin-polarised): from 19 s (12 atoms, 256 k-points, 6 steps) to 83 s (12 atoms, 256 k-points, 11 steps) on 16 vCPUs, summing to 2.5 min.", "r²SCAN single point, 21 runs (12 atoms, 338 k-points, light settings): from 10 s to 71 s (spin-polarised) on 4 vCPUs, summing to 11 min.", "r²SCAN single point, 58 runs (spin-polarised): from 15 s (24 atoms, 169 k-points, light settings) to 2.6 min (12 atoms, 338 k-points, light settings) on 16 vCPUs, summing to 49 min.", "r²SCAN single point with band energies (12 atoms, 784 k-points, bands at 154 k-points, spin-polarised): 31 s on 16 vCPUs (Intel Xeon).", "Together these used 22 vCPU-hours."]}}